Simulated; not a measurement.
{"formula": "Cu2ZnSnSeS3", "space_group": "P1", "property": "point defect", "of": {"defect": "Mn on Sn's site"}, "method": {"name": "HSE06 supercell at one k-point, with the atoms held where r²SCAN left them after a search in PBEsol, and corrected for its size", "program": "VASP 6.6.1, with our DFT code for the band gap and the permittivities, our DFT code for the step to the valence-band top, and pydefect 0.10.1 for the correction", "known_error": "Twelve levels of V to Ni in five semiconductors, none an oxide or halide, lay 0.2 eV too near the valence band on average and up to 0.75. Any check of this hybrid's levels against measurement, here or in the notes, used r²SCAN's step from the supercell's highest filled level to the valence-band top. None was repeated with the hybrid's own step, which is used here. That step is calculated in our DFT code, and is taken to be the same in VASP."}, "notes": ["Charges from +3 to −3 were calculated, in a supercell of 48 atoms whose images lie 10.3 Å apart. There, at one mean-value k-point, away from Γ, VASP relaxed 39 defect structures with PBEsol, and then, with r²SCAN, the best at each charge that the defect held. A relaxation stops, often at its first step in the second functional, once it is predicted to gain under 4 meV more in the first or 8 meV in the second, and that gain is counted. One that runs out of steps may have up to 50 meV left. The size correction (after Kumagai and Oba) uses a static permittivity of 11.3 to 12.0 by axis, from our DFT code's perturbation theory with r²SCAN. That functional gives this crystal a direct gap of only 0.37 eV, so the permittivity is a rough one, from a coarse k-mesh that avoids the points of high symmetry.", "Where Mn has a partly filled d or f shell, its levels are less sure, since its structures and spins come from semilocal functionals, and a hybrid too can misplace such a shell.", "Only the nearest neighbours are listed, so longer bonds may be left out.", "The remaining notes are on the crystal's structure and ground state.", "r²SCAN puts Cu's and Ag's filled d levels too high, so such a compound's gap is typically 0.6 to 1.1 eV too narrow, and can close."], "structure": {"cell": {"a": 5.484, "b": 5.479, "c": 6.722, "alpha": 114.16, "beta": 114.22, "gamma": 89.84}, "sites": [["Cu", "1a", 0, 0, 0], ["Cu", "1a", 0.2061, 0.736, 0.4715], ["Zn", "1a", 0.4732, 0.5179, 0.9916], ["Sn", "1a", 0.7311, 0.2601, 0.4845], ["Se", "1a", 0.5979, 0.1151, 0.7468], ["S", "1a", 0.1143, 0.6496, 0.7428], ["S", "1a", 0.3364, 0.3847, 0.2277], ["S", "1a", 0.8604, 0.8702, 0.2272]], "relaxed_in": "r²SCAN", "starting_structure": "a calculated one from the Materials Project"}, "values": {"host_band_gap_eV": 1.16, "stable_charges": [0, -1, -2], "transition_levels": [{"charges": "0/-1", "above_valence_band_eV": 0.22, "below_conduction_band_eV": 0.93}, {"charges": "-1/-2", "above_valence_band_eV": 0.73, "below_conduction_band_eV": 0.43}]}, "ground_state": {"method": "r²SCAN", "program": "our DFT code", "energy_above_hull_meV_per_atom": 13, "magnetic_order": "none"}, "notes_on_the_results": {"notes": ["VASP then ran HSE06 on five of the defect's structures and on the perfect cell, with the atoms held. Those are the states that were stable in r²SCAN or might become so, with any other spin that lay lowest in PBEsol but that neither of the two could hold, and the hybrid hasn't tested any other charge. The valence-band top is the perfect cell's highest level, moved by HSE06's own step from its k-point to the true top, and the gap of 1.2 eV is HSE06's by our DFT code. These values leave out spin–orbit coupling, which hardly changes the ground state's gap. The step from the perfect cell's highest filled level to the valence-band top is 0.41 eV, by two HSE06 runs in our DFT code on r²SCAN's structures: the perfect supercell at its one k-point, and the crystal's own cell on a k-mesh. Having only one k-point shifts that level, usually downwards through the exact exchange, and counting the step from it cancels that error.", "As the Fermi level rises through the gap, the defect's charge goes from 0 to −1, then −2. (0/−1) lies 0.22 eV above the valence-band top and 0.93 eV below the conduction-band bottom. (−1/−2) lies 0.73 eV above the valence-band top and 0.43 eV below the conduction-band bottom. No positive state was found to be stable in the gap (though the crossing (+1/0) lies only 0.24 eV inside the valence band).", "Counting from the valence-band top, the study from r²SCAN's energies, in the same gap, has (0/−1) at 0.70 eV; (−1/−2) at 1.15 eV.", "At a charge of 0, with three unpaired electrons and 75% of the atoms' spin on one Mn, it has 3 S at 2.35 Å and 1 Se at 2.49 Å, where Sn had 3 S at 2.45 Å and 1 Se at 2.55 Å. At a charge of −1, with four unpaired electrons and 87% of the atoms' spin on one Mn, it has 3 S at 2.37 to 2.40 Å and 1 Se at 2.51 Å, where Sn had 3 S at 2.45 Å and 1 Se at 2.55 Å. At a charge of −2, with five unpaired electrons and 97% of the atoms' spin on one Mn, it has 3 S at 2.41 Å and 1 Se at 2.54 Å, where Sn had 3 S at 2.45 Å and 1 Se at 2.55 Å.", "In HSE06 some of the charge is in a band at a charge of +3, so that state is left out.", "At least one of VASP's SCFs in the hybrid diverged. Our script discards such an SCF and tries again, with gentler mixing or else by direct minimisation (ALGO = All), which the inputs here may not show. A retry can fail too, or end in an electronic state that isn't the lowest."]}, "run_times": {"this_property": ["Our DFT code, r²SCAN single point (8 atoms, 72 k-points): 13 s on 4 vCPUs (AMD EPYC).", "Our DFT code, HSE06 single point with band energies (8 atoms, 100 k-points, bands at 2 k-points): 2.4 min on 16 vCPUs (AMD EPYC).", "Our DFT code, r²SCAN single point with band energies (8 atoms, 160 k-points, bands at 4 k-points): 27 s on 4 vCPUs (AMD EPYC).", "Our DFT code, r²SCAN DFPT permittivity and Born charges with their ground state (8 atoms, 4×4×4 k-mesh): 95 s on 16 vCPUs (AMD EPYC).", "Our DFT code, r²SCAN DFPT Γ-point phonons with their ground state (8 atoms, 4×4×4 k-mesh): 40 s on 16 vCPUs (AMD EPYC).", "pydefect, finite-size charge corrections, 46 runs: 2 to 4 s each on 4 vCPUs, summing to 1.9 min.", "Our DFT code, HSE06 single point of the perfect supercell for the step to the valence-band top (48 atoms, 1 k-point): 9 s on 16 vCPUs (Intel Xeon).", "Our DFT code, HSE06 single point with band edges for the step to the valence-band top (8 atoms, 125 k-points): 12 s on 16 vCPUs (Intel Xeon).", "Its runs, timed or not, include those on the perfect crystal, and the semilocal search for the defect's structures."]}}